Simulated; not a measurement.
{"formula": "OsSb2", "space_group": "Pnnm", "property": "relaxed structure and ground state", "method": {"name": "HSEsol", "program": "dft", "in_general": "The crystal is relaxed with density functional theory in a plane-wave PAW code, using HSEsol, a hybrid of PBEsol with a quarter of exact exchange at short range, with spin. DFT starts from a learned potential's guess (PET-MAD or PET-OMat) where that lies near the starting structure, and from the starting structure too where the guess goes far. A few collinear magnetic orders are tried wherever a moment survives, and the relaxation keeps the starting symmetry unless such an order lowers it. All this is at 0 K, for perfectly ordered crystals, without zero-point energy, spin–orbit coupling, a Hubbard U or long-range dispersion forces. Here r²SCAN relaxes each crystal first and searches its magnetic orders. HSEsol then relaxes it again on a coarser k-mesh, and its energy is corrected to the usual mesh by the change that r²SCAN shows between the two. In HSE06, where we tested it, that leaves an error of about 2 meV per atom in an insulator, and up to 20 in a metal. Where both functionals give a crystal no moments and a gap of over 0.15 eV, and r²SCAN shows that the coarser mesh displaces its structure, that is corrected in the same way.", "caveats": ["HSEsol keeps HSE06's screening length, which HSE06's authors chose partly by its agreement with 13 solids' measured band gaps, and this crystal may have been among them."]}, "structure": {"cell": {"a": 5.907, "b": 6.648, "c": 3.182}, "sites": [["Os", "2a", 0, 0, 0], ["Sb", "4g", 0.1808, 0.3587, 0]], "relaxed_in": "HSEsol", "starting_structure": "a measured one from the Crystallography Open Database", "before_relaxation": {"space_group": "Pnnm", "cell": {"a": 5.938, "b": 6.696, "c": 3.204}, "sites": [["Os", "2a", 0, 0, 0], ["Sb", "4g", 0.1804, 0.3589, 0]]}}, "values": {"volume_Å3_per_atom": 20.82, "density_g_per_cm3": 11.53, "formation_energy_eV_per_atom": -0.18, "band_gap_eV": 0.81, "least_direct_gap_eV": 1.46, "magnetic_order": "none"}, "measured": ["Measured at 298 K: a = 5.938 Å, b = 6.696 Å and c = 3.204 Å (Bugaris et al., Inorganic Chemistry, 2014; COD 4340967). The relaxed volume is 1.9% smaller. In the measured cell, the relaxed fractional coordinates put every atom within 0.01 Å of its measured place."], "notes_on_the_results": {"notes": ["Relaxed OsSb₂: space group Pnnm, 6 atoms in the primitive cell, 20.82 Å³ per atom, 11.53 g/cm³", "Neighbours: Os has 6 Sb (2 at 2.61 and 4 at 2.64 Å) and 2 Os at 3.18 Å. Sb has 3 Os (1 at 2.61 and 2 at 2.64 Å) and 3 Sb (1 at 2.84 and 2 at 3.18 Å).", "Formation energy: −0.180 eV per atom, from hcp Os (space group P6_3/mmc) and rhombohedral Sb (space group R-3m).", "Magnetism: no moments. No lower state with moments came from a search in r²SCAN, or from a start with high spins in HSEsol.", "r²SCAN had relaxed the crystal to 21.68 Å³ per atom.", "Band gap (HSEsol): 0.81 eV, indirect, from the zone-boundary point k = (0.5, 0.5, 0.5) to a point near k = (0, 0, 0.25). The least direct gap is 1.46 eV, at a point near k = (0, 0.23, 0.26). On this structure r²SCAN's gap is 0.51 eV, and its least direct gap is 1.01 eV. Here k is in the reciprocal axes of the conventional cell."]}, "run_times": {"this_calculation": ["r²SCAN single point, 5 runs (6 atoms): from 6 s (72 k-points) to 13 s (384 k-points) on 4 vCPUs (Intel Xeon), summing to 48 s.", "r²SCAN relaxation (6 atoms, 144 k-points, 8 steps): 9 s on 4 vCPUs (Intel Xeon).", "HSEsol single point, 3 runs (6 atoms, 72 k-points): from 23 s to 89 s (spin-polarised) on 16 vCPUs, summing to 2.6 min.", "HSEsol relaxation (6 atoms, 72 k-points, 6 steps): 2.2 min on 16 vCPUs (AMD EPYC).", "r²SCAN single point with band energies, 3 runs (6 atoms, 200 k-points): from 8 s (bands at 10 k-points) to 14 s (bands at 166 k-points) on 4 vCPUs (Intel Xeon), summing to 31 s.", "HSEsol single point with band energies (6 atoms, 108 k-points, bands at 8 k-points): 52 s on 16 vCPUs (AMD EPYC).", "Together these used 97 vCPU-minutes."]}}